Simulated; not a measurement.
{"formula": "HgCd2O3", "space_group": "R-3m", "property": "point defect", "of": {"defect": "Tb on Hg's site"}, "method": {"name": "HSE06 supercell at one k-point, with the atoms held where r²SCAN left them after a search in PBEsol, and corrected for its size, with the 4f electrons of Tb held in the core, as many as Tb³⁺ has", "program": "VASP 6.6.1, with our DFT code for the band gap and the permittivities, and pydefect 0.10.1 for the correction", "known_error": "This sort of defect wasn't checked systematically, but donors' levels deeper than 0.1 eV were 0.3 eV from measured ones on average, and anion vacancies' 0.5 eV; any level at which the 4f shell of Tb gains or loses an electron is missing, and so is any charge that needs one."}, "notes": ["Charges from +1 to −1 were calculated, in a supercell of 54 atoms whose images lie 10.3 Å apart. There, at one mean-value k-point, away from Γ, VASP relaxed eight defect structures with PBEsol, and then, with r²SCAN, the best at each charge that the defect held. A relaxation stops, often at its first step in the second functional, once it is predicted to gain under 4 meV more in the first or 8 meV in the second, and that gain is counted. One that runs out of steps may have up to 50 meV left. The size correction (after Kumagai and Oba) uses a static permittivity of 11.8 to 12.6 by axis.", "Only the nearest neighbours are listed, so longer bonds may be left out.", "The remaining notes are on the crystal's structure and ground state.", "The gap of an oxide of Zn, Cd, In or tetravalent Sn in r²SCAN is often half the real one."], "caution": "Some of these results are doubtful; see the notes after them.", "structure": {"cell": {"a": 3.42, "c": 26.827}, "sites": [["Hg", "3a", 0, 0, 0], ["Cd", "6c", 0, 0, 0.2161], ["O", "3b", 0, 0, 0.5], ["O", "6c", 0, 0, 0.0736]], "relaxed_in": "r²SCAN", "starting_structure": "a calculated one from the Alexandria database"}, "values": {"host_band_gap_eV": 1.31, "stable_charges": [1, 0], "further_charges_may_be_stable": true, "transition_levels": [{"charges": "+1/0", "above_valence_band_eV": null, "below_conduction_band_eV": null}]}, "ground_state": {"method": "r²SCAN", "program": "our DFT code", "energy_above_hull_meV_per_atom": 7, "magnetic_order": "none"}, "notes_on_the_results": {"notes": ["VASP then ran HSE06 on three of the defect's structures and on the perfect cell, with the atoms held. Those are the states that were stable in r²SCAN or might become so, and the hybrid hasn't tested any other charge. The valence-band top is the perfect cell's highest level, moved by r²SCAN's step from its k-point to the true top, and the gap of 1.3 eV is HSE06's by our DFT code. These values leave out spin–orbit coupling, which widens the ground state's gap by 0.03 eV.", "A carrier that is widely spread in r²SCAN isn't shown to be localised in the hybrid. In so small a cell its exchange with itself and the size correction then make its level too deep, so that isn't settled.", "As the Fermi level rises through the gap, the defect's charge goes from +1 to 0. (+1/0) isn't settled, and came out 1.21 eV above the valence-band top and 0.10 eV below the conduction-band bottom. No negative state was found to be stable in the gap.", "Counting from the valence-band top, the study from r²SCAN's energies, in the same gap, has (+1/0) shallow, about 0.019 eV from the conduction-band bottom by a hydrogen-like model.", "At a charge of +1, it has 2 O at 2.03 Å, where Hg had 2 O at 1.98 Å, and lies 1.0 Å off the site. At a charge of 0, with one unpaired electron and 52% of the atoms' spin on one Hg and two O, it has 4 O at 2.12 to 2.34 Å, where Hg had 2 O at 1.98 Å, and lies 1.2 Å off the site, and one Hg atom has moved 1.0 Å away from the defect's site.", "The 4f electrons of Tb are held in the core, so any band edge, level or trapping that they would bring is left out. At a charge of −1 the extra electrons spread widely from each of the search's usual starting structures that settled in PBEsol, whose conduction band lies too low. So two distorted starting structures were relaxed again at a k-point where that band lies 0.92 eV higher. None gave a settled structure with those electrons localised in the gap. A DX centre isn't ruled out."]}, "run_times": {"this_property": ["Our DFT code, r²SCAN single point (6 atoms, 98 k-points): 15 s on 4 vCPUs (Intel Xeon).", "Our DFT code, HSE06 single point with band energies, 2 runs (6 atoms, 169 k-points): 24 s (bands at 1 k-point) and 40 s (bands at 3 k-points) on 16 vCPUs (AMD EPYC).", "Our DFT code, r²SCAN single point with band energies (6 atoms, 432 k-points, bands at 4 k-points): 6 s on 4 vCPUs (AMD EPYC).", "Our DFT code, r²SCAN DFPT Γ-point phonons, permittivity and Born charges with their ground state (6 atoms, 512 k-points, 1,352-point k-mesh for the density and further k-points of its own for the field's response): 15 min on 4 vCPUs (Intel Xeon Platinum 8488C).", "pydefect, finite-size charge corrections, 7 runs: 2 s each on 4 vCPUs, summing to 14 s.", "Its runs, timed or not, include those on the perfect crystal, and the semilocal search for the defect's structures."]}}